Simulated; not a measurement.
{"formula": "SrMg3Rh2", "space_group": "P6/mmm", "property": "optical response and colour of a metal", "method": {"name": "r²SCAN", "program": "dft", "known_error": "In our tests on 21 metals, its reflectance near 633 nm missed the measured one by 4 percentage points in the median, but by 19 to 28 in copper, TiN and AuAl₂, and in an earlier test by 38 in VN."}, "notes": ["The spectrum is that of independent particles, without local fields or spin–orbit coupling. The free electrons' damping isn't calculated, but taken as 0.1 eV. The transitions between bands are smeared by 0.1 eV, and their lifetimes, which would smooth peaks and dips, are left out.", "A reflectance is a flat surface's at normal incidence, and the colour is that of its mirror reflection in daylight. They and ε are means over polarisations. The film is free-standing and has that mean ε, and the sunlight is AM1.5G. The sphere is far smaller than the wavelength, and a value for a range is a mean over photon energy. The dip is the lowest clear local minimum from 390 to 750 nm, and its place is only rough.", "The lowest plasmon is taken as the first energy at which ε₁ rises through zero with an ε₂ under 2, or under 5 if that zero is sharp. The strongest peak of energy loss can lie far higher."], "structure": {"cell": {"a": 10.063, "c": 4.274}, "sites": [["Sr", "1a", 0, 0, 0], ["Sr", "2d", "1/3", "2/3", 0.5], ["Mg", "3f", 0.5, 0, 0], ["Mg", "6k", 0.2897, 0, 0.5], ["Rh", "6l", 0.1813, 0.3626, 0]], "relaxed_in": "r²SCAN", "starting_structure": "a calculated one from the Alexandria database"}, "values": {"unscreened_plasma_energy_of_free_electrons_eV": 3.86, "least_unscreened_plasma_energy_over_polarisations_eV": 2.84, "polarisation_of_plasmon_and_onset": "along c", "lowest_plasmon_eV": 6.65, "interband_onset_eV": null, "reflectance_percent": {"450 nm": 49, "550 nm": 52, "633 nm": 52, "650 nm": 52}, "permittivity_at_633_nm": {"ε1": -2.4, "ε2": 14}, "dip_in_reflectance": {"wavelength_nm": 440, "reflectance_percent": 49}, "interband_ε2": {"0.5 eV": 23, "0.75 eV": 36, "1 eV": 37, "1.25 eV": 18, "1.5 eV": 18, "2 eV": 14, "3 eV": 10, "5 eV": 2.8}, "plasmonic_quality_−ε1/ε2_at_633_nm": 0.18, "colour_CIELAB": {"L*": 77, "a*": 0, "b*": 2, "C*": 2}, "sunlight_absorbed_by_an_opaque_piece_percent": 40, "daylight_through_a_10_nm_film_percent": 33, "width_of_hyperbolic_range_eV": 0.0, "absorption_of_a_small_sphere_in_water_um2_per_um3": {"400 to 700 nm": 23, "700 to 1350 nm": 6.8}, "mean_interband_ε2_from_800_to_2500_nm": 28}, "ground_state": {"method": "r²SCAN", "program": "dft", "energy_above_hull_meV_per_atom": 31, "magnetic_order": "none"}, "notes_on_the_results": {"notes": ["The free electrons' plasma energy is 3.86 eV (2.8 across c and 5.3 along c). The plasmon is given for light polarised along c, where the crystal conducts best. With the transitions between bands, the lowest plasmon lies at 6.65 eV, where that polarisation's ε₁ rises through zero and ε₂, with the free electrons' part, is 1.7. By axis, the lowest plasmons are: none under 8 eV (a zero at 0.49 eV is too damped) across c and 6.65 eV along c.", "Up to 8 eV, the mean ε₂ of the transitions between bands has a local peak of 43 at 0.9 eV. For light polarised along c, the ε₂ of the transitions between bands is already over 1 at 0.3 eV, the lowest energy that is looked at, so no onset is given. A clear window, in which it stays under 1 just above the plasmon, is looked for only where the plasmon lies under 5 eV.", "At 633 nm, depending on the polarisation, it reflects 49% across c and 57% along c, a contrast of 8 points.", "Between 0.5 and 5 eV, a small sphere of it in water absorbs with its most prominent peak at 4.96 eV, where its cross-section for each volume is 155 μm² per μm³ and ε is −3.0 + 2.4i for the polarisation that absorbs most. The sphere's plasmon needs ε₁ near −3.5 and a small ε₂.", "From 0.49 eV to 0.91 eV, ε₁ is negative for one polarisation and positive for another, and that is the widest of several such stretches. But to count as hyperbolic it has to be larger in size than ε₂ in both, and no such range is 0.05 eV wide. Within that stretch it comes nearest at 0.64 eV, where ε is 19 + 39i across c and −89 + 29i along c."]}, "run_times": {"this_property": ["r²SCAN single point with independent-particle optics (18 atoms, 250 k-points, 267 bands, k·p interpolation between the k-points): 4.6 min on 4 vCPUs (AMD EPYC)."]}}